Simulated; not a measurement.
{"formula": "Ta2NbRh9", "space_group": "P4/mmm", "property": "orbital make-up of the electronic states", "method": {"name": "r²SCAN, with Löwdin's projections of the states", "program": "our DFT code", "known_error": "In our tests on 61 crystals, our DFT code and VASP agreed within 0.05 eV on a centre and 1 point on a share nine times in ten, but another choice of orbitals often changes a share by 10 to 60% of itself, and typically moves a centre by 0.1 eV, or by 0.3 for an early metal's d and 0.7 for a metal's p."}, "notes": ["Our DFT code projects the states on free atoms' orbitals, made orthogonal by Löwdin's method, and our own script averages over energy, so counts and shares are approximate.", "A shell's centre is the mean energy of the middle 80% of its filled states, over all its element's atoms, and its marks are the means around their 10% and 90% points. Its count includes its share of the bonds, so a formally empty shell has one too.", "Energies are from the Fermi level, and states are counted down to −12 eV, or −17 for Ta 5d and Nb 4d. A shell may have gaps between its marks, so its centre is a mean and needn't be a level. Weight in a distant band can pull a mark far out, and the centre too.", "Densities of states are of both spins, and are converged to about 5%, except beside narrow peaks and in dips. Those at the Fermi level are averaged over about 0.1 eV, so beside a steep edge they take in its tail.", "The rest of the states lies in shells that aren't named, such as most elements' outer s, or in no orbital, as between the atoms. Most metals' empty p shells aren't projected on, so their neighbours' counts and shares take in part of that weight.", "These states are calculated without spin–orbit coupling, which would split Ta 5d."], "structure": {"cell": {"a": 3.865, "c": 11.591}, "sites": [["Ta", "2g", 0, 0, 0.3334], ["Nb", "1a", 0, 0, 0], ["Rh", "1c", 0.5, 0.5, 0], ["Rh", "2e", 0, 0.5, 0.5], ["Rh", "2h", 0.5, 0.5, 0.3335], ["Rh", "4i", 0, 0.5, 0.167]], "relaxed_in": "r²SCAN", "starting_structure": "a calculated one from the Alexandria database"}, "values": {"filled_shells": {"Ta 5d": {"electrons_per_atom": 3.7, "centre_eV": -3.37, "lower_mark_eV": -5.5, "upper_mark_eV": -0.9}, "Nb 4d": {"electrons_per_atom": 4.0, "centre_eV": -3.24, "lower_mark_eV": -5.4, "upper_mark_eV": -0.9}, "Rh 4d": {"electrons_per_atom": 8.2, "centre_eV": -3.07, "lower_mark_eV": -5.3, "upper_mark_eV": -1.0}}, "states_at_the_fermi_level_per_eV_per_atom": 0.48, "mean_states_per_eV_per_atom_in_ranges_from_the_fermi_level": {"−1.5 to 0 eV": 0.98, "−0.3 to 0 eV": 0.52, "0 to 0.3 eV": 0.51, "0 to 1.5 eV": 0.54}, "shares_at_the_fermi_level_percent": {"Rh 4d": 77, "Ta 5d": 7, "Nb 4d": 4, "the rest": 12}, "states_at_the_fermi_level_per_eV_per_atom_of_its_element": {"Ta 5d": 0.19, "Nb 4d": 0.25, "Rh 4d": 0.49}}, "ground_state": {"method": "r²SCAN", "program": "our DFT code", "energy_above_hull_meV_per_atom": 2, "magnetic_order": "none"}, "repeats": [{"of": "the analysis of the shells", "report": ["Our own script projected VASP's r²SCAN states of our DFT code's structure on free atoms' orbitals, made orthogonal by Löwdin's method, so counts and shares are approximate.", "Filled states per atom, of the shells that this analysis covers, with their centre, and in brackets their mean energies around the 10% and the 90% mark: Ta 5d, 3.7 electrons at −3.38 eV (−5.54 to −0.94); Nb 4d, 4.0 electrons at −3.26 eV (−5.45 to −0.87); Rh 4d, 8.2 electrons at −3.07 eV (−5.26 to −0.97).", "Energies are from the Fermi level, and states are counted down to −12 eV, or −17 for Ta 5d and Nb 4d. A shell may have gaps between its marks, and a little weight in a distant band can pull either one far out."]}, {"of": "the analysis of the Fermi level", "report": ["Our own script projected VASP's r²SCAN states of our DFT code's structure on free atoms' orbitals, made orthogonal by Löwdin's method, so counts and shares are approximate.", "States at the Fermi level, per eV and per atom of each element: Ta 5d 0.208, Nb 4d 0.267 and Rh 4d 0.523. So the states there are 7% Ta 5d, 4% Nb 4d, 77% Rh 4d and 12% in other orbitals.", "All the states, of both spins, per eV and atom: 0.511 at the Fermi level. Below it they average 0.523 over 0.3 eV and 0.981 over 1.5 eV, and above it 0.502 and 0.535.", "Within 1.5 eV of the Fermi level, and averaged over about 0.1 eV, that density is highest (1.60) at the lower end of that range. It is lowest (0.19) at +1.05 eV."]}], "notes_on_the_results": {"notes": ["Within 1.5 eV of the Fermi level the density of states, per eV and atom and averaged over about 0.1 eV, is highest (1.60) at the lower end of that range. Within 1.5 eV of the Fermi level it is lowest (0.19) at +1.05 eV."]}, "run_times": {"this_property": ["Our DFT code, r²SCAN single point with density of states (12 atoms, 243 k-points, 1,734-point k-mesh for the density of states): 22 s on 16 vCPUs (AMD EPYC)."]}}